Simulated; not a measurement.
{"formula": "Rb2Cr3As3", "space_group": "Amm2", "property": "band gap", "method": {"name": "HSE06, without phonons or spin–orbit coupling", "program": "dft", "known_error": "In our tests HSE06 closed several narrow gaps, of up to 0.3 eV, and an optical one of 0.75 eV. A zero can also be false where the real crystal has a lower symmetry."}, "notes": ["The run keeps the crystal's symmetry, so it could miss a gap that needs orbitals or charges to order.", "The remaining notes are on the crystal's structure and ground state.", "r²SCAN puts the magnetic metals Cr, Fe and Co too low in energy beside many of their compounds, so one that has been made can seem unstable, most of all where that element is among its competing phases.", "r²SCAN can give a metal moments that are too large, or that the real one lacks, and can choose the wrong order.", "r²SCAN's large moments on Cr made several metals' volumes over 5% too large in our tests."], "caution": "The crystal's structure or ground state is in some doubt; see the notes after the results.", "structure": {"cell": {"a": 4.393, "b": 10.475, "c": 17.835}, "sites": [["Rb", "2a", 0, 0, 0], ["Rb", "2b", 0.5, 0, 0.2105], ["Rb", "4d", 0, 0.192, 0.8062], ["Cr", "2a", 0, 0, 0.621], ["Cr", "2b", 0.5, 0, 0.4574], ["Cr", "4d", 0, 0.143, 0.4916], ["Cr", "4e", 0.5, 0.147, 0.5905], ["As", "2a", 0, 0, 0.3771], ["As", "2b", 0.5, 0, 0.7023], ["As", "4d", 0, 0.2489, 0.6194], ["As", "4e", 0.5, 0.2463, 0.4604]], "relaxed_in": "r²SCAN", "starting_structure": "a calculated one from the Materials Cloud three-dimensional crystals database, as copied in the data set Massive Atomic Diversity"}, "values": {"band_gap_eV": 0.0}, "measured": ["Measured on Rb2Cr3As3 (P-6m2): band gap 0 eV (a metal, no gap)."], "ground_state": {"method": "r²SCAN", "program": "dft", "energy_above_hull_meV_per_atom": 10, "band_gap_eV": 0.0, "magnetic_order": "ferrimagnetic"}, "notes_on_the_results": {"notes": ["Neither spin has a gap at the Fermi level in HSE06.", "The remaining notes are on the crystal's structure and ground state.", "The crystal's relaxation began in space group P-6m2 with 16 atoms in the primitive cell, and didn't keep that symmetry.", "A non-collinear magnetic order, of which none was calculated, is likely to be lower."]}, "run_times": {"this_property": ["HSE06 single point with band energies (16 atoms, 54 k-points, bands at 7 k-points, spin-polarised): 2.1 min on 32 vCPUs (AMD EPYC).", "HSE06 single point (16 atoms, 54 k-points, spin-polarised): 1.7 min on 32 vCPUs (AMD EPYC).", "Together these used 2.0 vCPU-hours."]}}